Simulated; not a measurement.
{"formula": "C6H8N10O10", "space_group": "P-1", "property": "refractive index and optical absorption", "method": {"name": "r²SCAN+rVV10 by independent particles, moved to HSE06's gap, without excitons, local fields, phonons or spin–orbit coupling", "program": "dft", "known_error": "In our tests on three crystals of molecules or rare-gas atoms the refractive index was 6 to 9% too high, partly because their relaxed cells are denser than the measured ones."}, "notes": ["Local fields, which are strong in a molecule or a molecular ion, would lower the index most along its bonds, and can halve the birefringence, though they hardly changed a carbonate's.", "The onsets rest on HSE06's gap, which is too narrow in such crystals, and leave out excitons, which lower a real edge and so take back much of that error, or reverse it. In our two tests, that gap lay 0.3 and 0.4 eV above the measured edge of absorption.", "The remaining notes are on the crystal's structure and ground state.", "In a crystal of molecules, the gap in r²SCAN+rVV10 was typically 35 to 45% narrower than by G₀W₀ in our tests."], "values": {"refractive_index_at_long_wavelengths": 1.85, "electronic_permittivity": 3.43, "refractive_index_at_589_nm": 1.95, "refractive_index_at_589_nm_by_polarisation": {"at 50° from c": 1.61, "at 23° from b": 2.04, "at 46° from a": 2.14}, "birefringence_at_long_wavelengths": 0.437, "birefringence_at_589_nm": 0.531, "abbe_number": 11, "onset_of_direct_absorption_at_1_per_μm_eV": 3.41, "onset_above_band_gap_eV": 0.02, "onset_of_direct_absorption_at_10_per_μm_eV": 3.48, "direct_absorption_at_589_nm_per_μm": 0, "efficiency_of_an_ideal_solar_cell_0.5_μm_thick_by_direct_absorption_percent": 1.7}, "structure": {"cell": {"a": 6.609, "b": 6.692, "c": 8.065, "alpha": 79.37, "beta": 76.99, "gamma": 72.37}, "sites": [["C", "2i", 0.0565, 0.0533, 0.4279], ["C", "2i", 0.27, 0.2307, 0.2915], ["C", "2i", 0.4275, 0.3494, 0.2621], ["H", "2i", 0.0309, 0.6766, 0.0827], ["H", "2i", 0.0536, 0.329, 0.7046], ["H", "2i", 0.1683, 0.1237, 0.8392], ["H", "2i", 0.2132, 0.359, 0.8277], ["O", "2i", 0.1868, 0.5662, 0.4374], ["O", "2i", 0.2125, 0.1305, 0.4511], ["O", "2i", 0.2839, 0.5691, 0.926], ["O", "2i", 0.3561, 0.8637, 0.9292], ["O", "2i", 0.4898, 0.6444, 0.3297], ["N", "2i", 0.0229, 0.0931, 0.2714], ["N", "2i", 0.1011, 0.284, 0.8213], ["N", "2i", 0.1613, 0.2106, 0.1829], ["N", "2i", 0.3706, 0.5297, 0.3438], ["N", "2i", 0.3959, 0.6956, 0.8682]], "relaxed_in": "r²SCAN+rVV10", "starting_structure": "a measured one from the Crystallography Open Database"}, "ground_state": {"method": "r²SCAN+rVV10", "program": "dft", "energy_above_hull_meV_per_atom": 554, "magnetic_order": "none"}, "notes_on_the_results": {"notes": ["Every transition is moved up by 0.83 eV, which makes the least direct gap 3.41 eV, as in HSE06. That is also its band gap, to within 0.02 eV.", "The transition across r²SCAN+rVV10's least direct gap, at Γ, is weak: its Kane energy 2|p|²/m is 0.52 eV, as a mean over polarisations. The first transition at that point whose mean Kane energy is 1 eV or more lies 0.72 eV higher. But absorption is strong just above that gap, so the transition across the least direct gap doesn't describe the edge.", "Some polarisation reaches 1 per μm at 3.41 eV, and at 4.05 eV all of them do, a spread of 0.65 eV. The first polarisation lies at 44° from c and the last at 41° from a, 86° apart.", "Up to 10 eV, the mean ε₂, smoothed by 0.1 eV, has 6 peaks, of which the lowest in energy and the most prominent are 7.0 at 4.2 eV, 5.3 at 5.4 eV, 2.0 at 7.4 eV and 1.5 at 8.3 eV."]}, "run_times": {"this_property": ["HSE06 single point with band energies (34 atoms, 32 k-points, bands at 5 k-points): 25 s on 16 vCPUs (AMD EPYC).", "r²SCAN+rVV10 single point with independent-particle optics (34 atoms, 60 k-points, 152 bands, k·p interpolation between the k-points): 23 s on 16 vCPUs (AMD EPYC).", "r²SCAN+rVV10 single point with independent-particle optics (34 atoms, 60 k-points, 1 k-point for the optics, 48 empty bands): 21 s on 16 vCPUs (AMD EPYC).", "Together these used 18 vCPU-minutes."]}}